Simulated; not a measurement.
{"formula": "Ca2Rh3Bi", "space_group": "R-3m", "property": "electric field gradients and quadrupole couplings", "method": {"name": "r²SCAN", "program": "dft", "known_error": "In our tests on 74 crystals, 83 quadrupole couplings of various elements lay typically 10% from the measured ones, and within 25% four times in five, though small ones can be far off."}, "notes": ["The gradients are for atoms at rest. Vzz is the tensor's principal value of largest size. A coupling is the size of eQVzz/h, for the isotope's tabulated quadrupole moment Q (Stone, IAEA, INDC(NDS)-0833, 2021, and for Bi arXiv:2503.19488). The gradients are calculated with harder PAW data than usual, which can change the gradients at elements other than Bi by about a tenth.", "Spin–orbit coupling is left out, which can move the gradients at and beside Bi. In our tests it moved some heavy elements' by next to nothing, and Bi's in Bi₂Se₃ by over half."], "caution": "Some of these results are doubtful; see the notes after them.", "values": {"sites": {"Ca": {"Vzz_1e21_V_per_m2": -0.72, "asymmetry": 0.0, "isotope": "43Ca", "quadrupole_coupling_size_MHz": 0.712, "highest_NQR_line_MHz": 0.152}, "Rh": {"Vzz_1e21_V_per_m2": -4.9, "asymmetry": 0.22}, "Bi": {"Vzz_1e21_V_per_m2": -15.3, "asymmetry": 0.0, "Vzz_axis": "along c", "isotope": "209Bi", "quadrupole_coupling_size_MHz": 157, "highest_NQR_line_MHz": 26.1}}}, "structure": {"cell": {"a": 5.653, "c": 12.87}, "sites": [["Ca", "6c", 0, 0, 0.3755], ["Rh", "9d", 0.5, 0, 0.5], ["Bi", "3a", 0, 0, 0]], "relaxed_in": "r²SCAN", "starting_structure": "a calculated one from the Alexandria database"}, "ground_state": {"method": "r²SCAN", "program": "dft", "energy_above_hull_meV_per_atom": 61, "magnetic_order": "none"}, "notes_on_the_results": {"notes": ["By Löwdin's projections, Bi's p orbital along the axis of Vzz holds 1.14 electrons, and the two across it 1.17 each on average. These counts move charge from anions to cations, so they compare only between sites with like neighbours, and to about 0.03 electron. In our tests an imbalance of under 0.2 electron followed the gradient poorly.", "At Ca and Rh, a coarser mesh of k-points may change the gradient by up to a quarter, or by 0.04 × 10²¹ V/m² where it is small."]}, "run_times": {"this_property": ["r²SCAN single point with electric field gradients (6 atoms, 15×15×15 k-mesh, 800 eV cutoff): 23 s on 16 vCPUs (AMD EPYC).", "r²SCAN single point with electric field gradients (6 atoms, 12×12×12 k-mesh, 800 eV cutoff): 46 s on 4 vCPUs (AMD EPYC).", "r²SCAN single point (6 atoms, 9×9×9 k-mesh): 15 s on 4 vCPUs (AMD EPYC).", "Together these used 10 vCPU-minutes."]}}